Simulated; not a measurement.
{"formula": "MnSn2", "space_group": "I4/mcm", "property": "relaxed structure and ground state", "method": {"name": "r²SCANh", "program": "dft", "in_general": "The crystal is relaxed with density functional theory in a plane-wave PAW code, using r²SCANh, a hybrid of r²SCAN with a tenth of exact exchange, with spin. DFT starts from a learned potential's guess (PET-MAD or PET-OMat) where that lies near the starting structure, and from the starting structure too where the guess goes far. A few collinear magnetic orders are tried wherever a moment survives, and the relaxation keeps the starting symmetry unless such an order lowers it. All this is at 0 K, for perfectly ordered crystals, without zero-point energy, spin–orbit coupling, a Hubbard U or long-range dispersion forces. Here r²SCAN relaxes each crystal first and searches its magnetic orders. r²SCANh then relaxes it again on a coarser k-mesh, and its energy is corrected to the usual mesh by the change that r²SCAN shows between the two. That leaves an error of about 2 meV per atom in an insulator, and up to 20 in a metal. Where both functionals give a crystal no moments and a gap of over 0.15 eV, and r²SCAN shows that the coarser mesh displaces its structure, that is corrected in the same way.", "caveats": ["In a magnetic alloy or element, r²SCANh has several states of the d orbitals, and one of lower symmetry may lie below this one. In our tests in HSE06 one did in four of eight such metals, by 0.04 to 0.21 eV per atom. Opposed spins can themselves lower the symmetry and reach such a state, so the difference between the two orders may be off by as much."]}, "notes": ["In a magnetic alloy or element, r²SCANh has several states of the d orbitals, and one of lower symmetry may lie below this one. In our tests in HSE06 one did in four of eight such metals, by 0.04 to 0.21 eV per atom. Opposed spins can themselves lower the symmetry and reach such a state, so the difference between the two orders may be off by as much.", "r²SCANh began from r²SCAN's result, and ran on a coarser k-mesh. Its energy is corrected to the usual mesh by the change that r²SCAN shows between the two, which in a metal leaves it uncertain by 5 to 20 meV per atom."], "caution": "Some of these results are doubtful; see the notes after them.", "structure": {"cell": {"a": 6.779, "c": 5.629}, "sites": [["Mn", "4a", 0, 0, 0.25], ["Sn", "8h", 0.1662, 0.6662, 0]], "relaxed_in": "r²SCANh", "starting_structure": "a measured one from the Crystallography Open Database", "before_relaxation": {"space_group": "I4/mcm", "cell": {"a": 6.644, "c": 5.421}, "sites": [["Mn", "4a", 0, 0, 0.25], ["Sn", "8h", 0.1614, 0.6614, 0]]}}, "values": {"volume_Å3_per_atom": 21.56, "density_g_per_cm3": 7.51, "formation_energy_eV_per_atom": 0.056, "band_gap_eV": 0.0, "magnetic_order": "antiferromagnetic", "net_spin_moment_μB_per_formula_unit": 0.0, "largest_atomic_spin_moment_μB": 3.89}, "measured": ["Measured at 157 K: a = 6.644 Å and c = 5.421 Å (Dong and DiSalvo, Acta Crystallographica E, 2005; COD 2207460). The relaxed volume is 8.1% larger. In the measured cell, the relaxed fractional coordinates put every atom within 0.05 Å of its measured place."], "notes_on_the_results": {"notes": ["Relaxed MnSn₂: space group I4/mcm, 6 atoms in the primitive cell, 21.56 Å³ per atom, 7.51 g/cm³", "Neighbours: Mn has 2 Mn at 2.81 Å and 8 Sn at 2.89 Å. Sn has 4 Mn at 2.89 Å and 11 Sn at 3.19 to 3.61 Å.", "Formation energy: 0.056 eV per atom, from antiferromagnetic δ-Mn (space group Im-3m, not its usual form) and grey Sn (space group Fd-3m).", "Magnetism: undecided, since r²SCANh can't rank its best parallel and opposed orders. The results here are for the one that is antiferromagnetic, with no net moment. Spins are opposed in half of the Mn–Mn pairs at 2.81 Å. The moments within atomic spheres, whose radii are about 0.4 of each atom's shortest bond and so grow with it, are Mn ±3.89 μB. r²SCAN searched the magnetic orders from nine collinear starts, and its best with opposed spins was then relaxed in r²SCANh, as were parallel spins. In r²SCANh it lies 23 meV per Mn below them, give or take 60 on these k-meshes, which is too little to rank them. The order that can't be ranked against this one has a net moment. In r²SCAN itself, the best order with opposed spins lies 78 meV per Mn below parallel spins.", "This order shifts atoms by up to 0.06 Å, which is averaged out in the structure above.", "r²SCAN had relaxed the crystal to 21.07 Å³ per atom.", "Band gap (r²SCANh): none, so it is a metal."]}, "run_times": {"this_calculation": ["r²SCAN single point, 11 runs (spin-polarised): from 8 s (6 atoms, 4×4×4 k-mesh) to 40 s (24 atoms, 16 k-points) on 4 vCPUs, summing to 3.3 min.", "r²SCAN single point, 8 runs (spin-polarised): from 6 s (12 atoms, 128 k-points, light settings) to 47 s (24 atoms, 192 k-points) on 16 vCPUs, summing to 2.7 min.", "r²SCAN relaxation, 9 runs (spin-polarised): from 7 s (6 atoms, 7×7×7 k-mesh, 7 steps) to 58 s (24 atoms, 192 k-points, 4 steps) on 16 vCPUs, summing to 3.9 min.", "r²SCANh single point, 2 runs (24 atoms, 16 k-points, spin-polarised): 6.2 to 16 min each on 32 vCPUs.", "r²SCANh single point, 2 runs (6 atoms, 4×4×4 k-mesh, spin-polarised): 49 to 52 s each on 16 vCPUs (Intel Xeon).", "r²SCANh relaxation (6 atoms, 4×4×4 k-mesh, spin-polarised, 5 steps): 2.1 min on 16 vCPUs (AMD EPYC).", "r²SCANh relaxation (24 atoms, 16 k-points, spin-polarised, 5 steps): 22 min on 32 vCPUs (AMD EPYC).", "Together these used 26 vCPU-hours."]}}